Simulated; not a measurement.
{"formula": "Sr3BiTe4", "space_group": "I4/mmm", "property": "plasma frequency and Fermi velocity", "method": {"name": "r²SCAN+rVV10", "program": "The DFT code and BoltzTraP2 26.3.1", "known_error": "In our tests on 28 metals, its plasma frequencies missed the measured ones by 13% in the median and were mostly too high, most of all in the magnets Fe and FeSn, at 1.7 and 2.6 times the measured."}, "notes": ["BoltzTraP2 interpolated the bands from 1221 irreducible k-points. The sums over the Fermi surface are at 300 K, without spin–orbit coupling. The plasma frequency is Drude's, unscreened. All electrons are taken to have one mean free path λ, which isn't calculated. Correlations that make electrons heavier are left out."], "caution": "Some of these results are doubtful; see the notes after them.", "structure": {"cell": {"a": 6.652, "c": 13.127}, "sites": [["Sr", "2a", 0, 0, 0], ["Sr", "4d", 0, 0.5, 0.25], ["Bi", "2b", 0, 0, 0.5], ["Te", "4c", 0, 0.5, 0], ["Te", "4e", 0, 0, 0.2565]], "relaxed_in": "r²SCAN+rVV10", "starting_structure": "a calculated one from the Alexandria database"}, "values": {"plasma_frequency_eV": 3.97, "rms_fermi_velocity_1e5_m_per_s": 13.7, "resistivity_times_mean_free_path_1e-16_ohm_m2": 42.6, "lowest_plasma_frequency_eV": 0.17, "highest_plasma_frequency_eV": 4.86, "resistivity_times_mean_free_path_along_best_axis_1e-16_ohm_m2": 28.4, "resistivity_times_mean_free_path_along_worst_axis_1e-16_ohm_m2": null}, "ground_state": {"method": "r²SCAN+rVV10", "program": "dft", "energy_above_hull_meV_per_atom": 78, "magnetic_order": "none"}, "notes_on_the_results": {"notes": ["The plasma frequency is 4.86 eV in the ab plane and 0.17 along c, with a root mean square of 3.97. On their own k-mesh, these sums have 0.12 states per eV and atom at the Fermi level.", "The resistivity times λ is 28.4 × 10⁻¹⁶ Ω m² in the ab plane and 22000 along c, with a harmonic mean of 42.6. A product of over 999 isn't given as a value, since it is only rough, and the k-mesh's noise can make it far too low.", "A plasma frequency under 0.2 eV may be mostly the k-mesh's noise."]}, "run_times": {"this_property": ["r²SCAN+rVV10 single point with band energies (8 atoms, 147 k-points, bands at 30 k-points): 14 s on 4 vCPUs (Intel Xeon).", "r²SCAN+rVV10 single point with band energies, 8 runs (8 atoms, 147 k-points): from 12 s (bands at 84 k-points) to 47 s (bands at 1,221 k-points) on 16 vCPUs, summing to 3.2 min.", "BoltzTraP2, band interpolation and Boltzmann transport, 5 runs (8 atoms, 2 bands): from 4 s (180 irreducible k-points) to 14 s (1,221 irreducible k-points) on 4 vCPUs (AMD EPYC), summing to 33 s.", "Together these used 55 vCPU-minutes."]}}